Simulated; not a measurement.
{"formula": "Ba2VO4", "space_group": "P2_1/c", "property": "dielectric response", "method": {"name": "r²SCAN+U (U = 1 eV on V) finite displacements for the vibrations and the Born charges, by forces and Berry phases, and HSE06 perturbation theory for the electronic permittivity, at 0 K, in its magnetic order", "program": "dft", "known_error": "In our tests of this method on magnetic insulators in which HSE06 gave a value, most of them with a U, the electronic permittivity was typically 5% from the measured one (12 crystals, whose mean errors reached 10%), and the static one typically 7% (15, many measured at room temperature, whose mean errors reached 21%)."}, "notes": ["Perturbation theory here doesn't take r²SCAN with spin, so the electronic permittivity is HSE06's, on the same structure.", "The indices and the reflectance, at normal incidence, hold well below the gap and above the vibrations, and the polarisability is by Clausius and Mossotti's relation. A single permittivity is a mean over directions, and the single index and the reflectance follow from the mean electronic permittivity. The principal indices are listed lowest first, and the birefringence is their spread.", "Tensors have x along a and y in the plane of a and b, and a Born tensor is that of the atom at its site's listed position, with a row for each direction of the field. An element's sites are numbered in the structure's order.", "The listed frequencies are harmonic, at Γ and transverse, with each degenerate set given once. Stability away from Γ wasn't calculated.", "The remaining notes are on the crystal's structure and ground state.", "r²SCAN+U can choose the wrong magnetic order, or give one to a crystal that really has none.", "A U can give moments to a compound with one d electron that really has none, as it does the metal SrVO₃, and VO₂, whose ions really pair."], "caution": "Some of these results are doubtful; see the notes after them.", "structure": {"cell": {"a": 6.128, "b": 7.69, "c": 11.645, "beta": 117.86}, "sites": [["Ba", "4e", 0.0266, 0.0043, 0.3029], ["Ba", "4e", 0.3154, 0.6564, 0.575], ["V", "4e", 0.3401, 0.2193, 0.5816], ["O", "4e", 0.142, 0.178, 0.1352], ["O", "4e", 0.2468, 0.174, 0.9268], ["O", "4e", 0.2904, 0.5078, 0.0824], ["O", "4e", 0.3357, 0.7405, 0.3313]], "relaxed_in": "r²SCAN+U (U = 1 eV on V)", "starting_structure": "a calculated one from the Materials Project"}, "values": {"static_permittivity": 17.8, "electronic_permittivity": 3.69, "ionic_permittivity": 14.1, "refractive_index": 1.92, "principal_refractive_indices": [1.889, 1.936, 1.941], "birefringence": 0.052, "reflectance_below_the_gap": 0.1, "electronic_polarisability_Å3_per_formula_unit": 13.7, "static_permittivity_tensor": [[18.4, 0, -1.6], [0, 14.9, 0], [-1.6, 0, 20.1]], "electronic_permittivity_tensor": [[3.74, 0, 0.03], [0, 3.77, 0], [0.03, 0, 3.57]], "born_charges_e": [{"site": "Ba1", "mean": 2.92, "tensor": [[2.91, -0.17, -0.09], [0.11, 2.71, 0.01], [0.08, -0.17, 3.14]]}, {"site": "Ba2", "mean": 2.74, "tensor": [[2.71, 0.06, 0.1], [0.02, 3.16, -0.01], [-0.09, 0.1, 2.35]]}, {"site": "V", "mean": 3.62, "tensor": [[4.06, 0.01, 0.06], [0.02, 3.8, 0.02], [0.18, 0.11, 3.01]]}, {"site": "O1", "mean": -2.34, "tensor": [[-3.14, -0.65, 0.47], [-0.67, -2.1, 0.36], [0.62, 0.37, -1.77]]}, {"site": "O2", "mean": -2.28, "tensor": [[-1.84, 0.16, 0.22], [0.13, -2.03, -0.52], [0.2, -0.61, -2.96]]}, {"site": "O3", "mean": -2.31, "tensor": [[-1.58, 0.28, 0.11], [0.37, -3.84, 0.13], [0.06, 0.25, -1.52]]}, {"site": "O4", "mean": -2.36, "tensor": [[-3.12, -0.22, -0.89], [-0.24, -1.7, -0.34], [-1.04, -0.09, -2.25]]}], "infrared_active_frequencies_cm-1": [55, 57, 74, 84, 88, 99, 101, 105, 113, 128, 130, 136, 143, 146, 161, 162, 163, 168, 175, 188, 196, 250, 263, 281, 284, 302, 319, 322, 329, 334, 360, 620, 648, 653, 667, 696, 703, 759, 762], "permittivity_that_each_adds": [0.01, 0.63, 0.0, 2.28, 0.04, 0.06, 0.17, 0.02, 1.15, 0.18, 0.82, 1.32, 0.99, 1.17, 1.15, 1.72, 0.37, 0.0, 0.02, 0.09, 0.01, 0.02, 0.03, 0.03, 0.23, 0.06, 0.01, 0.0, 0.11, 0.21, 0.02, 0.33, 0.03, 0.44, 0.31, 0.02, 0.06, 0.01, 0.01], "other_optical_frequencies_cm-1": [60, 61, 72, 75, 81, 82, 85, 85, 91, 101, 106, 108, 128, 139, 145, 153, 155, 160, 160, 170, 172, 183, 187, 204, 241, 257, 300, 301, 311, 319, 338, 344, 360, 370, 595, 626, 658, 660, 689, 708, 756, 757], "highest_polar_longitudinal_frequency_cm-1": 801}, "ground_state": {"method": "r²SCAN+U", "program": "dft", "energy_above_hull_meV_per_atom": 0, "magnetic_order": "ferromagnetic", "kind_of_order_is_decided_in_this_method": false}, "notes_on_the_results": {"notes": ["Of the 14.1 that the ions add to the mean permittivity, 2.28 comes from the vibration at 84 cm⁻¹ (kinetic energy 57% Ba and 36% O), 1.72 from that at 162 cm⁻¹ (57% O, 22% V and 21% Ba) and 1.32 from that at 136 cm⁻¹ (51% Ba and 43% O). The lowest vibration that adds 0.1 or more is at 57 cm⁻¹ (69% Ba, 17% O and 14% V), and adds 0.63. The polar vibrations' mean frequency, weighted by what each adds and taken over inverse squares, is 118 cm⁻¹.", "The lowest optical vibration's kinetic energy is 80% Ba and 14% O, and the highest one's 95% O.", "Where the gap without exact exchange is narrow or closed, as it is here, HSE06's electronic permittivity can be far off.", "The structure's symmetry forbids piezoelectricity.", "For comparison, the crystal was relaxed again and calculated wholly in PBEsol, with a U of 2.4 eV on V. Its volume there is 2.4% smaller. That gives a mean electronic permittivity of 4.43 and a static one of 19.4, with the lowest vibration at 56 cm⁻¹. That relaxation, and any run in PBEsol with phonons or Berry phases, count in this record's times, but not in its values.", "The remaining notes are on the crystal's structure and ground state.", "The lowest calculated mixture of competing phases rests on the fitted energy of V, with which that metal's compounds are usually off by 0.1 eV for each of its atoms, and seldom by over 0.3. Alloys and other metal-rich compounds of V are left out in r²SCAN+U, and one of them might lower the mixture.", "The magnetic order is undecided, since the lowest states are too close to rank with confidence.", "The gap depends on the order: in r²SCAN+U and on the same k-points, another state, with opposed spins and no net moment, has a gap that is 0.11 eV wider."]}, "run_times": {"this_property": ["r²SCAN+U finite-difference Γ-point phonons with their ground state (28 atoms, 48 k-points, spin-polarised): 55 min on 16 vCPUs (AMD EPYC).", "r²SCAN+U single point with Berry-phase polarisation, 43 runs (28 atoms, 120 k-points, spin-polarised): 3.4 to 16 min each on 16 vCPUs, summing to 4.5 h.", "HSE06 single point (28 atoms, 24 k-points, spin-polarised): 8.2 min on 16 vCPUs (AMD EPYC).", "HSE06 DFPT permittivity and Born charges with their ground state (28 atoms, 24 k-points, spin-polarised): 2.7 h on 32 vCPUs (Intel Xeon).", "PBEsol+U single point, 2 runs (28 atoms, 24 k-points, spin-polarised): 21 to 30 s each on 4 vCPUs (AMD EPYC).", "PBEsol+U single point (28 atoms, 90 k-points, spin-polarised): 25 s on 16 vCPUs (AMD EPYC).", "PBEsol+U search for the lowest filling of the orbitals (28 atoms, 6 k-points, spin-polarised, light settings): 1.9 min on 4 vCPUs (AMD EPYC).", "PBEsol+U relaxation (28 atoms, 24 k-points, spin-polarised, 8 steps): 67 s on 16 vCPUs (AMD EPYC).", "PBEsol+U single point with band energies, 3 runs (28 atoms, 90 k-points, spin-polarised): from 30 s (bands at 35 k-points) to 51 s (bands at 10 k-points) on 16 vCPUs (AMD EPYC), summing to 2.0 min.", "PBEsol+U DFPT Γ-point phonons, permittivity and Born charges with their ground state (28 atoms, 48 k-points, 192-point k-mesh for the field's response in a reduced basis, spin-polarised): 43 min on 16 vCPUs (AMD EPYC).", "Together these used 185 vCPU-hours."]}}